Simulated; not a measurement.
{"formula": "Ba2P2TeO9", "space_group": "P-1", "property": "point defect", "of": {"defect": "K on Ba's site", "site": ["Ba", "2i", 0.3673, 0.8052, 0.4173]}, "method": {"name": "HSE06 supercell at one k-point, with the atoms held where r²SCAN left them after a search in PBEsol, and corrected for its size", "program": "VASP 6.6.1, with our DFT code for the band gap and the permittivities, and pydefect 0.10.1 for the correction", "known_error": "Only two deep acceptors' levels were checked, which were 0.06 and 0.13 eV deeper than measured; it binds localised holes less deeply than our study in r²SCAN, by up to 2 eV in the widest gaps."}, "notes": ["Charges from +1 to −1 were calculated, in a supercell of 84 atoms whose images lie 10.3 Å apart. There, at one mean-value k-point, away from Γ, VASP relaxed nine defect structures with PBEsol, and then, with r²SCAN, the best at each charge that the defect held. A relaxation stops, often at its first step in the second functional, once it is predicted to gain under 4 meV more in the first or 8 meV in the second, and that gain is counted. One that runs out of steps may have up to 50 meV left. The size correction (after Kumagai and Oba) uses a static permittivity of 8.0 to 15.3 by axis. Of two sites it is on the one that is lowest at a charge of −1, by 0.16 eV in PBEsol. Its other charges were started only there, and on another site its levels may differ.", "Only the nearest neighbours are listed, so longer bonds may be left out.", "The remaining notes are on the crystal's structure and ground state.", "The gap in r²SCAN is typically 20 to 30% too narrow, by our tests."], "caution": "Some of these results are doubtful; see the notes after them.", "structure": {"cell": {"a": 6.955, "b": 7.407, "c": 8.934, "alpha": 76.84, "beta": 80.1, "gamma": 75.66}, "sites": [["Ba", "2i", 0.1027, 0.3834, 0.2434], ["Ba", "2i", 0.3673, 0.8052, 0.4173], ["P", "2i", 0.1381, 0.1213, 0.6463], ["P", "2i", 0.3775, 0.5193, 0.8172], ["Te", "2i", 0.3525, 0.8883, 0.9555], ["O", "2i", 0.0366, 0.7083, 0.3494], ["O", "2i", 0.0687, 0.9352, 0.6745], ["O", "2i", 0.199, 0.5261, 0.94], ["O", "2i", 0.2767, 0.1104, 0.7763], ["O", "2i", 0.2799, 0.149, 0.4942], ["O", "2i", 0.3302, 0.5211, 0.6568], ["O", "2i", 0.3792, 0.0726, 0.0998], ["O", "2i", 0.4476, 0.6544, 0.1439], ["O", "2i", 0.4688, 0.6999, 0.8051]], "relaxed_in": "r²SCAN", "starting_structure": "a calculated one from the Materials Project"}, "values": {"host_band_gap_eV": 5.16, "stable_charges": [0, -1], "further_charges_may_be_stable": true, "transition_levels": [{"charges": "0/-1", "above_valence_band_eV": 0.63, "below_conduction_band_eV": 4.53}]}, "ground_state": {"method": "r²SCAN", "program": "our DFT code", "energy_above_hull_meV_per_atom": 0, "magnetic_order": "none"}, "notes_on_the_results": {"notes": ["VASP then ran HSE06 on two of the defect's structures and on the perfect cell, with the atoms held. Those are the states that were stable in r²SCAN or might become so, and the hybrid hasn't tested any other charge. The valence-band top is the perfect cell's highest level, moved by r²SCAN's step from its k-point to the true top, and the gap of 5.2 eV is HSE06's by our DFT code. These values leave out spin–orbit coupling, which narrows the ground state's gap by 0.03 eV.", "As the Fermi level rises through the gap, the defect's charge goes from 0 to −1. (0/−1) lies 0.63 eV above the valence-band top and 4.53 eV below the conduction-band bottom. No positive state was found to be stable in the gap (but no starting structure put a second hole into the first one's distortion).", "Counting from the valence-band top, the study from r²SCAN's energies, in the same gap, has (0/−1) at 1.49 eV. That study's energy at a charge of 0 isn't plain r²SCAN's, whose self-interaction tends to spread a carrier. The trapped hole's energy is taken from its orbital, as calculated in the same structure without that carrier.", "At a charge of −1, it has 9 O at 2.69 to 3.17 Å, where Ba had 9 O at 2.67 to 3.07 Å. At a charge of 0, with one unpaired electron and 89% of the atoms' spin on two O, it has 8 O at 2.70 to 3.03 Å, where Ba had 9 O at 2.67 to 3.07 Å (of which 1 O is now 3.39 Å away).", "With self-interaction taken out, the study in r²SCAN traps a hole 1.49 eV from the valence-band top, at a charge of 0. Methods can differ by half an eV or more on such a carrier, even on one structure.", "HSE06 often makes so wide a gap too narrow, by a few tenths of an eV or, in the widest, by over 2 eV, so levels may lie further from one edge or both than is given, and one just inside the true gap may be missed."]}, "run_times": {"this_property": ["Our DFT code, r²SCAN single point (28 atoms, 24 k-points): 24 s on 4 vCPUs (AMD EPYC).", "Our DFT code, HSE06 single point with band energies (28 atoms, 18 k-points, bands at 3 k-points): 4.6 min on 16 vCPUs (AMD EPYC).", "Our DFT code, r²SCAN single point with band energies (28 atoms, 48 k-points, bands at 4 k-points): 13 s on 16 vCPUs (AMD EPYC).", "Our DFT code, r²SCAN DFPT Γ-point phonons, permittivity and Born charges with their ground state (28 atoms, 24 k-points, further k-points of its own for the field's response): 83 s on 16 vCPUs (AMD EPYC).", "pydefect, finite-size charge corrections, 19 runs: 2 to 4 s each on 4 vCPUs (AMD EPYC), summing to 51 s.", "Its runs, timed or not, include those on the perfect crystal, and the semilocal search for the defect's structures."]}}